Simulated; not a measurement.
{"fragment": "Zn(C2H5)Cl", "formula": "ZnC2H5Cl", "face": "Ir(111)", "about": "Part of a network of reactions for the thermal atomic layer deposition of Ir on itself. The slab was cut from the crystal at rev-vdW-DF2's lattice (a = 3.859 Å), and is 11.1 Å thick, with its lowest 67% of atoms held. In rev-vdW-DF2's tests of this slab with Cl, CO and an adatom, a finer k-mesh than the energies' moved an energy of adsorption by up to 0.02 eV (1.0%), a wider cell (where the site was the same) by 0.05 eV (2.3%), and more held layers by 0.06 eV (2.9%), where the percentages are of those energies' mean size.", "method": "Plane-wave PAW DFT. rev-vdW-DF2 made the structures and vibrations, from starts that learned potentials proposed, and r²SCAN+rVV10, optB88-vdW and RPBE are single points on those structures. optB88-vdW is close kin to rev-vdW-DF2, so their agreement shows little, and RPBE has no dispersion, so it binds large fragments too weakly. A star marks what is adsorbed. Each fragment is alone in its cell on a clean face, where a film that grows is crowded and rough. Energies are electronic, with no zero-point energy unless they say so. The slab is Ir96, with its lowest 64 atoms held, in a cell of 1.03 nm² by 32.5 Å, with a dipole correction. Its k-mesh is 2×2 shifted for structures and 3×3 shifted for energies, which are extrapolated from a Gaussian smearing of 0.2 eV. Each energy had a search for lower electronic states. rev-vdW-DF2's also tested for a magnet, and the other methods have spin only where it found one. Free molecules and solids were relaxed in rev-vdW-DF2 too, in cells and meshes of their own, and each method has one cutoff for them and the slab. Atoms count as bonded within 1.22 times the sum of their covalent radii plus 0.1 Å, and hollows of different stacking aren't told apart. Wavenumbers are with the slab held still, so by the reduced mass the stretch of a bond to one of its atoms is too low, by up to about half where that atom is much the lighter.", "search": "The learned potential PET-MAD relaxed 112 starts, which were made by docking it at random sites. It then tried 64 changes to the lowest. Another learned potential relaxed 144 more starts. DFT relaxed 5 of the proposed structures.", "known_errors": ["Against 9 binding energies of H, O and small molecules on Ru, Rh and Ir, derived from measurements, the mean absolute error was 0.33 eV (29% of the mean size) in rev-vdW-DF2, 0.49 (43%) in r²SCAN+rVV10, 0.33 (29%) in optB88-vdW and 0.29 (25%) in RPBE. In rev-vdW-DF2, all of them were too strong. RPBE's error is mostly that of NH₃ and two alkanes, which it binds too weakly or not at all. In rev-vdW-DF2, 7 differences between them of over 0.2 eV (0.61 on average) were 25% off, and 100% had the right sign. So rev-vdW-DF2 missed our pass mark (0.2 eV and 25%, with differences under 50% off and 85% right in sign). Trends between faces are barely tested. No measured case had a halogen, a precursor or a large ligand, or was on Mo or a compound.", "In all 26 whole reactions that were checked against tabulated enthalpies (of metal halides, carbonyls and RuO₄), all four methods put the way from the gaseous precursor to the film too far uphill, by a mean 1.6 to 1.9 eV a molecule (47% to 57% of the mean size). Their spread doesn't show this error, and how it's shared among the steps is unknown.", "A random 75 early fragments were searched again, about three times as hard and from another seed. In rev-vdW-DF2 that found a state over 0.1 eV lower (3% of a mean formation energy) in 6 of them, by at most 0.8 eV. The larger ones among them had had about 50 to 65 starts on PET-MAD, where later ones have 112."], "first_starts_that_became_something_else_on_PET-MAD": {"Zn(C2H5)* + Cl*": 83, "ZnCl* + C2H5*": 26, "Zn* + C2H5* + Cl*": 1}, "adsorption_energy_eV": {"reaction": "Zn(C2H5)Cl(g) → Zn(C2H5)Cl*", "rev-vdW-DF2": -1.6, "r²SCAN+rVV10": -1.94, "optB88-vdW": -1.65, "RPBE": -0.55, "range": "1.39 eV, 97% of their mean size (0.34 eV without RPBE)", "signs": "agree"}, "formation_energy_eV": {"reaction": "Zn(solid) + 2 CH4(g) + HCl(g) → Zn(C2H5)Cl* + 2 H2(g)", "rev-vdW-DF2": -0.35, "r²SCAN+rVV10": -0.41, "optB88-vdW": -0.45, "RPBE": 0.59, "range": "1.04 eV, 231% of their mean size (0.10 eV without RPBE)", "signs": "differ, but only by RPBE's"}, "desorption": {"about": "Whole, by detailed balance with an ideal gas, assuming that every collision sticks with no barrier, on 15 sites a nm². It may react sooner. The adsorbate's atoms vibrate harmonically on a rigid slab, with imaginary modes and those under 50 cm⁻¹ raised to that, which understates the entropy of what is loosely bound.", "°C": [200, 300, 400], "rev-vdW-DF2_zero_point_change_on_adsorbing_eV": -0.01, "free_energy_of_adsorption_at_10_Pa_eV": {"rev-vdW-DF2": [-0.42, -0.19, 0.04], "r²SCAN+rVV10": [-0.76, -0.53, -0.29], "optB88-vdW": [-0.46, -0.23, 0.0], "RPBE": [0.63, 0.86, 1.1]}, "log10_rate_constant_per_s": {"rev-vdW-DF2": [-0.7, 2.2, 4.1], "r²SCAN+rVV10": [-4.3, -0.8, 1.6], "optB88-vdW": [-1.1, 1.8, 3.8], "RPBE": [10.5, 11.4, 12.0], "range": [14.8, 12.2, 10.4], "range_without_RPBE": [3.6, 3.0, 2.5]}}, "in_rev-vdW-DF2": {"bonded": "Zn to 3 Ir; Cl to 1 Ir", "bonds_to_the_slab_Å": {"Zn1–Ir(s)": [2.65, 2.66, 2.79], "Cl9–Ir(s)": [2.36]}, "own_bonds_Å": {"Zn1–C2": 1.98, "C2–H3": 1.1, "C2–H4": 1.1, "C2–C5": 1.52, "C5–H6": 1.1, "C5–H7": 1.1, "C5–H8": 1.1}, "bader_charge_e": 0.0, "bader_charges_e": {"Zn1": 0.64, "C2": -0.24, "H3": 0.01, "H4": 0.01, "C5": 0.04, "H6": -0.01, "H7": -0.0, "H8": -0.01, "Cl9": -0.42}, "work_function_eV": {"clean": 5.75, "with_it": 5.54}, "d_band_centre_of_the_bonded_atoms_when_clean_eV": -2.13, "largest_move_of_a_slab_atom_Å": 0.08, "wavenumbers_cm-1": "15 41 44 54 57 66 77 136 223 228 266 485 601 885 920 991 1098 1202 1361 1400 1437 1438 2910 2943 2969 2984 3005", "poses_and_their_eV_above_it_on_the_structures_mesh": [["Zn to 3 Ir; Cl to 1 Ir", 0.0], ["Zn to 3 Ir; Cl to 1 Ir", 0.02]], "structure_Å": "Zn1 0.00 0.00 2.18; C2 0.68 0.31 4.01; H3 0.70 -0.68 4.47; H4 -0.10 0.91 4.50; C5 2.04 1.00 4.04; H6 2.81 0.41 3.52; H7 2.38 1.15 5.08; H8 2.01 1.99 3.56; Cl9 -2.40 -1.41 2.43; Ir(s) 0.19 -1.52 0.00; Ir(s) -1.21 0.90 0.00; Ir(s) 1.54 0.87 0.01; Ir(s) -2.57 -1.50 0.08"}, "doubts": ["Some of these results are doubtful; see the notes after them."], "notes_on_the_results": {"doubts": ["In DFT 1 of its 5 starts didn't stay whole, and the lowest of those became ZnCl* + C2H5*, so this minimum may be a high and short-lived one, whose energy is no guide to how strongly the face binds it."]}, "run_times": ["a search for a fragment's poses with the learned potential PET-MAD (105 atoms): 937 s on 16 vCPUs (AMD EPYC).", "relaxations with a learned potential, and not DFT (105 atoms): 24 s on one shared H100.", "rev-vdW-DF2 relaxation of a slab, 6 runs (96 to 105 atoms): 58 to 2,361 s each on 16 vCPUs (AMD EPYC, Intel Xeon).", "rev-vdW-DF2 single point on a slab, with a search for lower electronic states, 3 runs (96 to 105 atoms): 35 to 738 s each on 16 vCPUs (AMD EPYC).", "r²SCAN+rVV10 single point on a slab, with a search for lower electronic states, 2 runs (96 to 105 atoms): 256 to 625 s each on 16 vCPUs (AMD EPYC, Intel Xeon).", "optB88-vdW single point on a slab, with a search for lower electronic states, 2 runs (96 to 105 atoms): 82 to 135 s each on 16 vCPUs (AMD EPYC).", "RPBE single point on a slab, with a search for lower electronic states, 2 runs (96 to 105 atoms): 68 to 69 s each on 16 vCPUs (AMD EPYC).", "rev-vdW-DF2 force constants of an adsorbate by finite differences in the DFT code, 2 runs (105 atoms): 915 to 1,260 s each on 16 vCPUs (AMD EPYC, Intel Xeon)."]}